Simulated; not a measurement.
{"formula": "Ba6Y2Fe4O15", "space_group": "P2/c", "property": "orbital make-up of the electronic states", "method": {"name": "r²SCAN+U (U = 2.5 eV on Fe), with Löwdin's projections of the states", "program": "our DFT code", "known_error": "In our tests on eleven compounds of Cr to Ni, VASP's U, which acts on other orbitals than our DFT code's, gave the d states 1 to 9 points more of the valence edge, in one made the lowest empty state another band's, and moved the d states' centre up by up to 0.4 eV and the anion's p down by up to 0.6 in the five where those were compared, while another choice of orbitals often changes a share by 10 to 60% of itself."}, "notes": ["Our DFT code projects the states on free atoms' orbitals, made orthogonal by Löwdin's method, and our own script averages over energy, so counts and shares are approximate.", "A shell's centre is the mean energy of the middle 80% of its filled states, over all its element's atoms, and its marks are the means around their 10% and 90% points. Its count includes its share of the bonds, so a formally empty shell has one too.", "What a shell has below the lowest energy that is counted, as in the 2s bands of N, O and F, is left out, so its count can be short.", "Energies are from the valence-band top, and states are counted down to −12 eV, or −17 for Ba 5p. A shell may have gaps between its marks, so its centre is a mean and needn't be a level. Weight in a distant band can pull a mark far out, and the centre too.", "The U lowers the filled states of the shell that it acts on and raises the empty ones, so these figures depend on its size.", "The shares of the highest filled and the lowest empty state are means over any states that are degenerate with them. Those within 0.3 eV can differ, since a flatter band nearby can outweigh that state.", "The rest of the states lies in shells that aren't named, such as most elements' outer s, or in no orbital, as between the atoms. Most metals' empty p shells aren't projected on, so their neighbours' counts and shares take in part of that weight.", "The empty d shell of Ba is projected on for the shares, and not for the counts.", "The d shells of Ba and Y are wide enough to take in part of the neighbours' states, so their weight in the filled states can be too high.", "These states are calculated without spin–orbit coupling, which would split Ba 5p.", "The remaining notes are on the crystal's structure and ground state.", "In our tests on oxides, the gap in r²SCAN with a U missed measured ones by 0.5 eV on average, and was about as often too wide as too narrow.", "r²SCAN+U can choose the wrong magnetic order, or give one to a crystal that really has none."], "values": {"filled_shells": {"Ba 5p": {"electrons_per_atom": 5.9, "centre_eV": -11.14, "lower_mark_eV": -11.5, "upper_mark_eV": -10.4}, "Y 4d": {"electrons_per_atom": 1.3, "centre_eV": -2.67, "lower_mark_eV": -6.5, "upper_mark_eV": -1.2}, "Fe 3d": {"electrons_per_atom": 5.8, "centre_eV": -4.9, "lower_mark_eV": -6.0, "upper_mark_eV": -1.1}, "O 2p": {"electrons_per_atom": 5.2, "centre_eV": -1.97, "lower_mark_eV": -4.1, "upper_mark_eV": -0.7}}, "shares_within_0.3_eV_of_the_valence_band_top_percent": {"O 2p": 73, "Fe 3d": 19, "Ba 5d": 2, "Y 4d": 1, "the rest": 5}, "shares_within_0.3_eV_of_the_conduction_band_bottom_percent": {"Fe 3d": 79, "O 2p": 10, "Ba 5d": 5, "Y 4d": 4, "the rest": 3}, "shares_of_the_highest_filled_state_percent": {"O 2p": 75, "Fe 3d": 18, "Ba 5d": 1, "Y 4d": 1, "the rest": 5}, "shares_of_the_lowest_empty_state_percent": {"Fe 3d": 82, "O 2p": 7, "Ba 5d": 6, "Y 4d": 4, "the rest": 2}}, "structure": {"cell": {"a": 8.047, "b": 5.989, "c": 18.468, "beta": 91.18}, "sites": [["Ba", "2e", 0, 0.2137, 0.25], ["Ba", "2f", 0.5, 0.1651, 0.25], ["Ba", "4g", 0.0252, 0.2512, 0.5892], ["Ba", "4g", 0.4982, 0.2539, 0.5773], ["Y", "4g", 0.2461, 0.2473, 0.409], ["Fe", "4g", 0.2301, 0.2797, 0.7653], ["Fe", "4g", 0.2452, 0.2453, 0.0601], ["O", "2e", 0, 0.7048, 0.25], ["O", "4g", 0.0417, 0.2678, 0.1094], ["O", "4g", 0.2309, 0.4809, 0.991], ["O", "4g", 0.2326, 0.016, 0.5033], ["O", "4g", 0.2519, 0.0607, 0.8391], ["O", "4g", 0.2744, 0.4391, 0.3049], ["O", "4g", 0.3067, 0.1616, 0.6802], ["O", "4g", 0.4715, 0.2584, 0.0891]], "relaxed_in": "r²SCAN+U (U = 2.5 eV on Fe)", "starting_structure": "a calculated one from the Materials Project"}, "ground_state": {"method": "r²SCAN+U", "program": "our DFT code", "energy_above_hull_meV_per_atom": 0, "magnetic_order": "antiferromagnetic"}, "notes_on_the_results": {"notes": ["The highest energy at which Ba 5p holds most of the states is −10.78 eV, and the next band begins 4.60 eV above that."]}, "run_times": {"this_property": ["Our DFT code, r²SCAN+U single point with density of states, 2 runs (108 atoms, 3×3×3 k-mesh, 108-point k-mesh for the density of states, spin-polarised): 21 to 22 min each on 32 vCPUs (AMD EPYC).", "Of these, the runs added for the analysis of the shells (methods run: r²SCAN+U) used 11 vCPU-hours.", "Of these, the runs added for the analysis of the band edges (methods run: r²SCAN+U) used 12 vCPU-hours.", "A calculation may also rest on runs that weren't added for it."]}}